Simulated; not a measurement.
{"material": "amorphous SiO₂/largely crystalline HfO₂ with an oxide layer of P", "family": "dipole layers between amorphous silica and largely crystalline hafnia", "design": {"dopant": "P", "codopant": null, "share": 50}, "added_cations_1e14_per_cm2": {"P": 7.26}, "method": "Learned potentials made this structure. NEP89 quenched the two films, and PET-MAD relaxed them, and then, with every mass set to 25 u, melted the middle of the stack at 5000 K, held it at 3200 K for 4.5 ps, cooled it to 1400 K in 9 ps and then to 100 K, and relaxed it. r²SCAN at 500 eV (PAW, Γ point, dipole correction) then relaxed it for up to 12 steps, towards 0.12 eV/Å. Atoms tagged 0 stayed where the potentials put them, and those tagged 2 moved as one body. The undoped stacks' and crystalline oxides' values were calculated beforehand in the DFT code, with the same PAW files. A threshold shift is the vacuum step of a blank, which is the same stack with a layer of HfO₂, less this stack's. In trials with P alone, no chain of bonds joined the silica to the hafnia in 3 of 16 cells. The shift of such a cell is that of two separate faces with the oxide between them, and not of a bonded gate stack.", "check_against_measurements": "This method missed its check: for six elements, differences between mean shifts were 0.32 V off, where 0.25 was allowed and predicting no change gives 0.44. That supports a large change's direction, and not its size. The other quantities are unchecked. No measured shift was compared for P.", "limits": "There is no silicon channel, gate metal or fixed charge, and the layer was put at the interface by hand. The potentials have no explicit long-range electrostatics. PET-MAD's energies favour large dipoles more than r²SCAN's do, so it probably exaggerates differences between layers. The slab's free faces can set its gap. The melt's height is fixed by an assumed volume for each oxide, which the added thickness mostly repeats.", "note": "This is one small glass. Its step scatters from glass to glass by 0.6 to 1.2 V, depending on the layer, so only the mean of many is a prediction. A state's shares are as the DFT code divides it among the atoms, and another division would give other shares.", "zero_of_the_shifts": "The blank only adds HfO₂ to HfO₂, which should shift nothing, yet its vacuum step lies 0.26 ± 0.05 V from that of the stack with no layer, for an unknown cause. So the zero of these shifts is unsure by about that much, and those from the blank were mostly more negative than the measured ones.", "threshold_shift_of_all_cells_V": {"mean": -0.386, "standard_error": 0.126, "cells": 123, "mean_from_the_stack_with_no_layer": -0.117}, "r2SCAN": {"vacuum_step_hafnia_less_silica_eV": -1.332, "slab_gap_eV": 4.253, "highest_filled_state_shares": {"Si": 0.0, "O": 0.94, "Hf": 0.05, "P": 0.01}, "lowest_empty_state_shares": {"Si": 0.0, "O": 0.4, "Hf": 0.6, "P": 0.0}, "threshold_shift_V": 0.085, "largest_force_left_eV_per_angstrom": 0.043, "dopants": {"P": {"effective_coordination_number": 3.83, "oxygen_bond_angstrom": 1.533, "share_of_its_oxygens_on_Si": 0.08, "share_of_its_oxygens_on_Hf": 0.58}}, "Si_O_Si_bridges": 47, "oxygens_on_one_Si": 2, "O_O_bonds": 0}, "structure_from_the_learned_potentials": {"cell_angstrom": [10.5, 10.5, 30.0], "elements": "Si O O O O O O Si O Si O O Si O Si Si O O O O O O O Si O Si Si Si O Si O O Si O Si O O O Si Si O O O O O O Si Si O O O O O O Si Si O O O O O Si Si O O O O Si O Si O Si Hf O O Hf O O Hf Hf Hf O O Hf O O Hf O O O O O O Hf Hf O O Hf O O O O O O O O Hf O O Hf O O Hf Hf O O Hf O O O O O O Hf O Hf O O O Hf O O O Hf Hf Hf Hf O O O O O Hf Hf P O O P O O O P O O O O P P O O O O O P O O O P O O P O", "tags": "1110101010101110100110010101011000111110100101100001110011010011010000012111122211122211212122121112111211122212212212112221211112122121212122221111111111111111111111111111", "positions_angstrom": [[7.079, 3.992, 11.603], [2.685, 10.051, 11.187], [0.394, 7.554, 15.312], [4.388, 4.452, 5.965], [4.008, 6.17, 12.967], [7.135, 4.186, 5.898], [1.942, 2.107, 11.734], [8.097, 5.47, 6.273], [6.831, 2.465, 11.992], [2.338, 1.19, 5.709], [6.317, 1.28, 9.724], [5.652, 2.505, 7.342], [5.762, 7.489, 9.48], [7.123, 6.598, 9.685], [9.591, 5.188, 12.395], [0.326, 8.301, 8.334], [8.29, 8.666, 11.672], [5.387, 7.601, 7.942], [7.51, 8.94, 6.876], [6.466, 10.406, 12.144], [0.407, 5.196, 16.111], [2.685, 3.723, 7.677], [7.8, 0.941, 7.466], [1.319, 3.472, 11.096], [9.202, 10.196, 5.32], [6.022, 1.24, 11.337], [0.176, 9.542, 5.652], [2.493, 6.044, 12.502], [9.549, 5.746, 5.572], [3.039, 1.128, 11.035], [2.161, 7.418, 11.735], [5.148, 8.707, 5.681], [6.307, 1.23, 8.114], [0.181, 9.492, 7.266], [1.754, 8.763, 10.925], [5.772, 4.905, 11.679], [9.556, 8.142, 9.342], [4.623, 6.824, 10.419], [7.355, 5.163, 8.976], [5.132, 10.328, 5.937], [9.783, 6.488, 11.447], [1.743, 5.409, 5.737], [5.978, 4.854, 8.179], [2.251, 4.771, 11.517], [0.517, 6.892, 7.544], [3.231, 1.553, 9.461], [5.18, 6.38, 11.908], [0.481, 6.482, 5.97], [0.49, 7.967, 5.184], [2.345, 2.781, 5.252], [3.814, 0.568, 5.392], [6.133, 8.923, 10.115], [1.631, 8.521, 9.309], [10.421, 3.933, 11.794], [2.765, 4.144, 6.107], [6.256, 7.944, 6.612], [7.696, 4.053, 10.086], [6.087, 7.631, 12.43], [8.501, 5.274, 7.849], [4.467, 1.427, 11.685], [6.557, 0.323, 5.274], [7.849, 10.387, 6.205], [6.72, 8.907, 11.637], [0.256, 9.018, 11.474], [1.267, 0.123, 5.08], [1.178, 3.057, 9.507], [5.297, 0.058, 7.563], [2.272, 2.344, 8.422], [1.971, 1.234, 7.293], [5.749, 4.013, 6.788], [7.004, 6.656, 5.993], [9.565, 8.045, 10.973], [10.055, 2.195, 24.485], [4.674, 0.449, 20.382], [7.322, 3.819, 21.264], [1.204, 5.758, 20.712], [9.686, 1.759, 20.032], [3.657, 3.944, 24.912], [2.215, 7.442, 23.39], [4.806, 5.692, 24.478], [3.709, 4.325, 18.68], [9.327, 9.522, 20.209], [1.803, 0.368, 21.167], [10.054, 5.694, 24.494], [6.055, 5.693, 22.893], [6.097, 0.442, 24.859], [0.998, 2.341, 20.774], [2.404, 2.172, 19.297], [8.906, 7.445, 24.92], [7.238, 2.275, 19.25], [8.909, 0.451, 24.92], [1.317, 9.647, 18.895], [8.907, 3.943, 24.915], [4.804, 9.19, 24.484], [0.663, 9.017, 20.776], [0.805, 9.188, 22.908], [5.457, 4.363, 14.941], [8.751, 3.608, 19.732], [0.874, 5.779, 18.617], [0.848, 3.946, 24.858], [7.043, 9.197, 19.291], [4.624, 3.56, 20.364], [2.095, 3.94, 21.364], [3.333, 9.191, 23.096], [10.115, 7.165, 20.579], [1.956, 7.552, 21.321], [0.514, 8.908, 17.004], [8.584, 2.196, 23.096], [0.849, 0.444, 24.858], [7.47, 7.444, 23.387], [5.428, 0.26, 15.453], [3.657, 7.442, 24.911], [10.056, 9.194, 24.495], [5.155, 5.905, 21.004], [8.584, 9.196, 23.109], [3.329, 5.693, 23.095], [8.18, 0.422, 19.247], [0.812, 2.193, 22.903], [4.88, 3.386, 17.281], [6.652, 0.493, 17.632], [0.803, 5.697, 22.906], [3.336, 2.191, 23.102], [6.098, 3.949, 24.859], [5.963, 2.216, 20.822], [3.658, 0.44, 24.915], [5.751, 9.177, 20.791], [8.225, 5.496, 18.968], [3.998, 8.65, 18.902], [3.276, 5.713, 20.046], [7.472, 0.446, 23.392], [4.568, 7.667, 21.298], [8.582, 5.696, 23.105], [6.097, 7.439, 24.854], [8.474, 7.696, 19.477], [7.468, 3.946, 23.386], [3.013, 0.28, 19.203], [4.804, 2.193, 24.491], [7.138, 0.434, 21.241], [6.058, 2.199, 22.908], [7.077, 7.311, 21.095], [0.848, 7.445, 24.868], [6.058, 9.189, 22.901], [2.219, 3.942, 23.386], [2.221, 0.442, 23.388], [6.669, 0.846, 16.201], [8.104, 4.682, 12.613], [5.786, 5.317, 19.072], [4.05, 10.067, 16.008], [7.943, 0.322, 15.485], [6.699, 2.389, 15.91], [10.086, 3.744, 17.995], [0.516, 6.143, 14.871], [3.061, 10.001, 14.944], [2.301, 7.99, 17.14], [7.008, 4.634, 16.962], [4.593, 8.638, 16.498], [6.933, 5.705, 18.111], [3.739, 7.819, 17.625], [4.081, 6.357, 17.57], [9.596, 8.008, 17.848], [9.68, 2.182, 15.666], [3.653, 0.364, 17.267], [2.096, 4.015, 17.438], [5.87, 3.742, 16.182], [9.88, 5.66, 13.954], [6.982, 7.138, 17.744], [9.407, 0.414, 17.565], [9.472, 0.791, 16.04], [10.284, 4.165, 20.783], [10.413, 10.199, 15.523], [0.724, 4.65, 17.596], [1.774, 5.861, 14.004]]}, "structure_after_r2SCAN": {"cell_angstrom": [10.5, 10.5, 30.0], "elements": "Si O O O O O O Si O Si O O Si O Si Si O O O O O O O Si O Si Si Si O Si O O Si O Si O O O Si Si O O O O O O Si Si O O O O O O Si Si O O O O O Si Si O O O O Si O Si O Si Hf O O Hf O O Hf Hf Hf O O Hf O O Hf O O O O O O Hf Hf O O Hf O O O O O O O O Hf O O Hf O O Hf Hf O O Hf O O O O O O Hf O Hf O O O Hf O O O Hf Hf Hf Hf O O O O O Hf Hf P O O P O O O P O O O O P P O O O O O P O O O P O O P O", "tags": "1110101010101110100110010101011000111110100101100001110011010011010000012111122211122211212122121112111211122212212212112221211112122121212122221111111111111111111111111111", "positions_angstrom": [[7.146, 3.973, 11.57], [2.719, 10.095, 11.116], [0.819, 7.604, 14.904], [4.388, 4.452, 5.965], [4.044, 6.09, 12.86], [7.135, 4.186, 5.898], [2.031, 2.156, 11.712], [8.097, 5.47, 6.273], [6.906, 2.454, 11.99], [2.338, 1.19, 5.709], [6.354, 1.28, 9.718], [5.652, 2.505, 7.342], [5.815, 7.491, 9.464], [7.162, 6.584, 9.67], [9.663, 5.209, 12.319], [0.326, 8.301, 8.334], [8.352, 8.59, 11.711], [5.387, 7.601, 7.942], [7.51, 8.94, 6.876], [6.576, 10.4, 12.112], [0.676, 5.261, 15.831], [2.685, 3.723, 7.677], [7.8, 0.941, 7.466], [1.371, 3.468, 11.012], [9.202, 10.196, 5.32], [6.092, 1.232, 11.332], [0.176, 9.542, 5.652], [2.588, 6.002, 12.223], [9.549, 5.746, 5.572], [3.111, 1.162, 11.014], [2.272, 7.438, 11.6], [5.148, 8.707, 5.681], [6.307, 1.23, 8.114], [0.181, 9.492, 7.266], [1.806, 8.798, 10.867], [5.854, 4.904, 11.575], [9.558, 8.186, 9.336], [4.679, 6.836, 10.401], [7.363, 5.141, 8.971], [5.132, 10.328, 5.937], [9.882, 6.464, 11.324], [1.743, 5.409, 5.737], [5.978, 4.854, 8.179], [2.346, 4.784, 11.179], [0.517, 6.892, 7.544], [3.295, 1.62, 9.447], [5.258, 6.364, 11.87], [0.481, 6.482, 5.97], [0.49, 7.967, 5.184], [2.345, 2.781, 5.252], [3.814, 0.568, 5.392], [6.226, 8.913, 10.101], [1.646, 8.557, 9.261], [10.535, 3.953, 11.797], [2.765, 4.144, 6.107], [6.256, 7.944, 6.612], [7.745, 4.01, 10.044], [6.118, 7.63, 12.421], [8.501, 5.274, 7.849], [4.541, 1.412, 11.677], [6.557, 0.323, 5.274], [7.849, 10.387, 6.205], [6.791, 8.889, 11.63], [0.318, 9.004, 11.465], [1.267, 0.123, 5.08], [1.125, 2.969, 9.466], [5.297, 0.058, 7.563], [2.272, 2.344, 8.422], [1.971, 1.234, 7.293], [5.749, 4.013, 6.788], [7.004, 6.656, 5.993], [9.625, 8.039, 10.957], [10.661, 2.234, 23.961], [5.296, 0.485, 19.835], [7.881, 3.886, 20.756], [1.814, 5.79, 20.228], [10.289, 1.778, 19.569], [4.263, 3.983, 24.387], [2.821, 7.482, 22.866], [5.412, 5.731, 23.954], [4.276, 4.346, 18.143], [9.949, 9.55, 19.709], [2.439, 0.418, 20.641], [10.66, 5.733, 23.969], [6.661, 5.732, 22.369], [6.703, 0.481, 24.335], [1.619, 2.369, 20.242], [3.011, 2.227, 18.727], [9.512, 7.484, 24.396], [7.866, 2.309, 18.762], [9.515, 0.49, 24.395], [1.933, 9.727, 18.378], [9.513, 3.982, 24.391], [5.41, 9.229, 23.959], [1.293, 9.058, 20.253], [1.411, 9.227, 22.384], [6.0, 4.399, 14.403], [9.355, 3.642, 19.298], [1.463, 5.743, 18.188], [1.454, 3.985, 24.334], [7.673, 9.248, 18.757], [5.221, 3.529, 19.762], [2.721, 3.96, 20.83], [3.939, 9.23, 22.572], [10.738, 7.205, 20.076], [2.58, 7.589, 20.799], [1.09, 9.022, 16.506], [9.19, 2.235, 22.572], [1.455, 0.483, 24.334], [8.076, 7.484, 22.862], [6.096, 0.312, 14.934], [4.263, 7.481, 24.386], [10.662, 9.233, 23.971], [5.771, 5.951, 20.467], [9.19, 9.236, 22.585], [3.935, 5.732, 22.57], [8.83, 0.464, 18.726], [1.418, 2.232, 22.378], [5.469, 3.437, 16.746], [7.336, 0.577, 17.093], [1.409, 5.736, 22.382], [3.942, 2.23, 22.577], [6.704, 3.988, 24.334], [6.561, 2.236, 20.295], [4.264, 0.48, 24.39], [6.386, 9.229, 20.26], [8.846, 5.484, 18.417], [4.574, 8.739, 18.331], [3.905, 5.728, 19.524], [8.078, 0.485, 22.867], [5.197, 7.715, 20.728], [9.188, 5.735, 22.581], [6.703, 7.478, 24.33], [9.096, 7.731, 18.974], [8.074, 3.985, 22.862], [3.645, 0.333, 18.636], [5.41, 2.232, 23.966], [7.755, 0.466, 20.716], [6.664, 2.238, 22.384], [7.705, 7.357, 20.58], [1.454, 7.484, 24.344], [6.664, 9.228, 22.377], [2.825, 3.981, 22.861], [2.827, 0.481, 22.863], [7.326, 0.928, 15.661], [8.188, 4.687, 12.54], [6.393, 5.361, 18.534], [4.691, 10.134, 15.432], [8.605, 0.424, 14.938], [7.309, 2.469, 15.368], [10.751, 3.639, 17.636], [0.695, 6.168, 14.575], [3.76, 10.086, 14.318], [2.878, 8.085, 16.566], [7.574, 4.711, 16.397], [5.194, 8.699, 15.937], [7.548, 5.738, 17.584], [4.317, 7.897, 17.056], [4.663, 6.44, 17.033], [10.232, 8.064, 17.375], [10.336, 2.273, 15.186], [4.262, 0.429, 16.686], [2.66, 4.101, 16.829], [6.448, 3.8, 15.642], [9.891, 5.801, 13.853], [7.62, 7.174, 17.241], [10.087, 0.419, 17.021], [10.135, 0.867, 15.498], [10.874, 4.186, 20.364], [11.069, 10.292, 14.949], [1.279, 4.63, 17.16], [1.768, 5.646, 13.611]]}, "run_times": ["melt and quench of 2 cells with the learned potential PET-MAD, 64 runs (172 atoms): 2,562 to 6,478 s each on 4 vCPUs (AMD EPYC, Intel Xeon).", "r²SCAN relaxation, 127 runs (172 atoms): 106 to 929 s each on 16 vCPUs (AMD EPYC, Intel Xeon).", "HSE06 single point, 4 runs (172 atoms): 365 to 768 s each on 16 vCPUs (AMD EPYC, Intel Xeon)."]}